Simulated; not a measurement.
{"formula": "Rb3NaMn2O8", "space_group": "P-3m1", "property": "band gap", "method": {"name": "HSE06, without phonons or spin–orbit coupling", "program": "dft", "known_error": "In our tests on 44 magnetic insulators of 3d metals, HSE06 missed the measured gap, mostly an edge of absorption, by 0.7 eV on average, and was usually too wide."}, "notes": ["HSE06 can hold up moments and open a false gap in a compound that is really a metal, as many with one d electron or a mixed valence are.", "The remaining notes are on the crystal's structure and ground state.", "r²SCAN+U can choose the wrong magnetic order, or give one to a crystal that really has none."], "caution": "The crystal's structure or ground state is in some doubt; see the notes after the results.", "structure": {"cell": {"a": 5.929, "c": 7.76}, "sites": [["Rb", "1a", 0, 0, 0], ["Rb", "2d", "1/3", "2/3", 0.3334], ["Na", "1b", 0, 0, 0.5], ["Mn", "2d", "1/3", "2/3", 0.7678], ["O", "2d", "1/3", "2/3", 0.9761], ["O", "6i", 0.1832, 0.8168, 0.6924]], "relaxed_in": "r²SCAN+U (U = 1.7 eV on Mn)", "starting_structure": "a guess, made by putting other elements into another crystal's structure, and relaxing or resizing it with learned potentials"}, "values": {"band_gap_eV": 1.84, "gap_type": "direct", "valence_top_at": "M", "conduction_bottom_at": "M", "least_direct_gap_eV": 1.84, "sizes_of_the_largest_moments_within_atomic_spheres_μB": {"Mn": 0.8}}, "ground_state": {"method": "r²SCAN+U", "program": "dft", "energy_above_hull_meV_per_atom": 14, "band_gap_eV": 0.28, "magnetic_order": "ferromagnetic", "kind_of_order_is_decided_in_this_method": false}, "notes_on_the_results": {"notes": ["Both edges belong to the majority spin.", "The remaining notes are on the crystal's structure and ground state.", "The magnetic order is undecided, since the lowest states are too close to rank with confidence.", "The gap depends on the order: in r²SCAN+U and on the same k-points, another state, with opposed spins and no net moment, has a gap that is 0.08 eV wider.", "In its magnetic order, a distortion shifts atoms by up to 0.02 Å, which is averaged out in the structure that is given."]}, "run_times": {"this_property": ["HSE06 single point with band energies, 2 runs (14 atoms, 36 k-points, spin-polarised): 41 s (bands at 3 k-points) and 65 s (bands at 5 k-points) on 16 vCPUs (Intel Xeon)."]}}